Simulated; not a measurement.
{"formula": "Sc2GeSe4", "space_group": "Fd-3m", "property": "point defect", "of": {"defect": "Sc vacancy"}, "method": {"name": "r²SCAN+rVV10 supercell at one k-point, searched from several starting structures in PBEsol, corrected for its size, and set against HSE06's band edges", "program": "VASP 6.6.1, with our DFT code for the band edges and the permittivity, and pydefect 0.10.1 for the correction"}, "notes": ["Charges from +1 to −3 were calculated, in a supercell of 56 atoms whose images lie 11.3 Å apart. There, at one mean-value k-point, away from Γ, VASP relaxed 20 defect structures with PBEsol, and then, with r²SCAN+rVV10, the best at each charge that the defect held. A relaxation stops, often at its first step in the second functional, once it is predicted to gain under 4 meV more in the first or 8 meV in the second, and that gain is counted. One that runs out of steps may have up to 50 meV left. The size correction (after Kumagai and Oba) uses a static permittivity of 21.", "At a charge of −1 or above, the vacancy's holes can bond the anions around it in many ways. So further starting structures brought those anions together, or moved one towards the empty site. The most promising new structures, if any, were also relaxed in r²SCAN+rVV10, and count where it finds them clearly lower. A still lower one isn't ruled out."], "caution": "Some of these results are doubtful; see the notes after them.", "structure": {"origin_choice": 2, "cell": {"a": 11.253}, "sites": [["Sc", "16c", 0, 0, 0], ["Ge", "8b", 0.375, 0.375, 0.375], ["Se", "32e", 0.2402, 0.2402, 0.2402]], "relaxed_in": "r²SCAN+rVV10", "starting_structure": "a calculated one from the Open Quantum Materials Database"}, "values": {"host_band_gap_eV": 1.25, "stable_charges": [0, -1, -3], "transition_levels": [{"charges": "0/-1", "above_valence_band_eV": 0.01, "below_conduction_band_eV": 1.23, "kind": "shallow acceptor"}, {"charges": "-1/-3", "above_valence_band_eV": 0.3, "below_conduction_band_eV": 0.95}], "formation_energy_with_fermi_level_at_valence_band_top_eV": {"0": 1.1, "-1": 1.12, "-3": 1.71}, "formation_energy_with_fermi_level_in_mid_gap_eV": -0.16, "growth_for_these_energies": {"favours_the_defect": "most", "chemical_potentials_from_elements_at_0_K_eV": {"Sc": -4.31}, "in_equilibrium_with": ["the phases into which the crystal would decompose, in its place", "solid GeSe from Alexandria", "solid Sc₂Se₃ from the Materials Project", "solid GeSe₂ from the Materials Project"]}, "opposite_growth": {"chemical_potentials_from_elements_at_0_K_eV": {"Sc": -4.21}, "in_equilibrium_with": ["the phases into which the crystal would decompose, in its place", "elemental Ge", "solid GeSe from Alexandria", "solid Sc₂Se₃ from the Materials Project"], "adds_to_formation_energy_eV": 0.1}}, "ground_state": {"method": "r²SCAN+rVV10", "program": "our DFT code", "energy_above_hull_meV_per_atom": 88, "magnetic_order": "none"}, "notes_on_the_results": {"notes": ["Aligned by the mean electrostatic potential, HSE06's valence-band top lies 0.05 eV below r²SCAN+rVV10's, and its conduction-band bottom 0.38 eV above r²SCAN+rVV10's, whose gap is 0.82 eV with the supercell's settings. Unless it is said below, a deep level stays put while those edges move, so its depth changes by that edge's shift.", "The level (0/−1) is shallow: no deeper state of its hole was found by a search that began in PBEsol, and a hydrogen-like model with a calculated band mass of 0.49 free-electron masses binds it by roughly 0.015 eV. The level (−1/−3) takes more than one electron at once (negative U), and there the charge −2 lies 0.17 eV higher by a hydrogen-like estimate.", "At a charge of −3, its 6 nearest Se (at first 2.71 Å away) move about 0.05 Å outwards. At a charge of −1, its 6 nearest Se (at first 2.71 Å away) move by up to 0.1 Å outwards and 0.1 Å inwards.", "These energies put the crystal 88 meV per atom above its competing phases of other formulas, so it is taken as level with them, which narrows the chemical potentials' range or fixes them.", "These further numbers aren't settled. A state at a charge of +1 isn't counted, since a carrier is too loosely held for this method to be trusted on its energy. If it is counted, then by r²SCAN+rVV10's own states, at +1, −1 and −3, (+1/−1) lies 0.02 eV above the valence-band top. A carrier in a wide orbital is counted from its band edge there, and moves with it from r²SCAN to HSE06. The energy of so spread a hole depends on the cell. At its one k-point, the perfect crystal's highest filled level lies 0.20 eV below the valence-band top.", "With the Fermi level less than 0.68 eV below the conduction-band bottom its energy is below zero, so it would form until it had pushed the Fermi level back. No growth is in equilibrium with so unstable a crystal. Its own atoms' chemical potentials are on average 0.09 eV higher than those that are used, and one element's may be many times that, which would shift the formation energies, but not the levels.", "The remaining notes are on the crystal's structure and ground state.", "Another structure of this formula, one built by analogy in space group Pnma, lies 16 meV per atom below the crystal.", "At its size, the gap in r²SCAN+rVV10 is typically 20 to 40% too narrow, by our tests, and can be under half the real one."], "on_the_method": {"known_error": "This sort of defect wasn't checked systematically, but donors' levels deeper than 0.1 eV were 0.4 eV from measured ones on average, and anion vacancies' 0.6 eV; formation energies were 0.5 eV off for Schottky and Frenkel pairs, nearly all in halides, and a like calculation of neutral oxygen vacancies was 0.8 eV off."}}, "run_times": {"this_property": ["Our DFT code, r²SCAN single point, 2 runs (14 atoms): 8 s (3×3×3 k-mesh) and 10 s (5×5×5 k-mesh) on 4 vCPUs (AMD EPYC).", "Our DFT code, r²SCAN single point with band energies, 3 runs (14 atoms, 4×4×4 k-mesh): from 12 s (bands at 15 k-points) to 16 s (bands at 33 k-points) on 4 vCPUs (AMD EPYC), summing to 42 s.", "Our DFT code, HSE06 single point with band energies (14 atoms, 4×4×4 k-mesh, bands at 2 k-points): 1.9 min on 16 vCPUs (AMD EPYC).", "Our DFT code, r²SCAN single point with band energies (14 atoms, 4×4×4 k-mesh, bands at 4 k-points): 9 s on 4 vCPUs (AMD EPYC).", "Our DFT code, r²SCAN DFPT Γ-point phonons, permittivity and Born charges with their ground state (14 atoms, 4×4×4 k-mesh, 6×6×6 k-mesh for the density and further k-points of its own for the field's response): 73 s on 16 vCPUs (AMD EPYC).", "pydefect, finite-size charge corrections, 21 runs: 2 to 3 s each on 4 vCPUs, summing to 46 s.", "Its runs, timed or not, include those on the perfect crystal, and any on an element, but not those behind its hull of competing phases."]}}